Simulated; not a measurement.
{"formula": "KB5O7(OH)2", "space_group": "P2_1/c", "property": "effective masses", "method": {"name": "r²SCAN without spin–orbit coupling or phonons, as the bare bands' conductivity masses, averaged over each edge's carriers at 300 K", "program": "The DFT code and BoltzTraP2 26.3.1", "known_error": "We have no test on bands as narrow as its holes', whose masses depend strongly on the functional, and whose real carriers often hop as small polarons, while in our tests the electrons' masses of 12 semiconductors were 8% off HSE06's."}, "notes": ["A carrier's mass is the harmonic mean over directions.", "The distance to the next band is the least at one k-point, among the states within 0.1 eV of the edge.", "Coordinates of k are in the reciprocal axes of the conventional cell.", "The remaining notes are on the crystal's structure and ground state.", "The gap in r²SCAN is typically 20 to 30% too narrow, by our tests."], "caution": "Some of these results are doubtful; see the notes after them.", "values": {"electron_mass_mₑ": 0.59, "electron_masses_by_direction_mₑ": {"at 2° from a": 0.56, "along b": 0.57, "at 2° from the normal to the ab plane": 0.66}, "electron_density_of_states_mass_mₑ": 0.59, "effective_density_of_conduction_states_at_300_K_per_cm3": 1.1e+19, "conduction_bottom_at": "Γ", "distance_to_the_next_conduction_band_eV": 0.86, "hole_mass_mₑ": 7.6, "hole_masses_by_direction_mₑ": {"at 17° from the normal to the ab plane": 5.0, "along b": 8.4, "at 17° from a": 13}, "hole_density_of_states_mass_mₑ": 7.2, "effective_density_of_valence_states_at_300_K_per_cm3": 4.8e+20, "valence_top_at": "zone-boundary point k = (0.5, 0, 0)", "distance_to_the_next_valence_band_eV": 0.0}, "structure": {"cell": {"a": 7.676, "b": 9.05, "c": 12.277, "beta": 119.14}, "sites": [["K", "4e", 0.1517, 0.0761, 0.2654], ["H", "4e", 0.1929, 0.0895, 0.027], ["H", "4e", 0.4492, 0.5778, 0.6444], ["B", "4e", 0.0191, 0.7482, 0.536], ["B", "4e", 0.2587, 0.5634, 0.0751], ["B", "4e", 0.2785, 0.7028, 0.2533], ["B", "4e", 0.38, 0.6491, 0.4727], ["B", "4e", 0.4545, 0.1577, 0.5719], ["O", "4e", 0.0869, 0.7324, 0.6601], ["O", "4e", 0.0989, 0.6467, 0.9906], ["O", "4e", 0.1324, 0.1665, 0.0532], ["O", "4e", 0.2505, 0.6311, 0.3505], ["O", "4e", 0.3154, 0.0466, 0.5208], ["O", "4e", 0.3516, 0.5912, 0.198], ["O", "4e", 0.3572, 0.5623, 0.5565], ["O", "4e", 0.4242, 0.6748, 0.805], ["O", "4e", 0.4685, 0.2467, 0.4842]], "relaxed_in": "r²SCAN", "starting_structure": "a measured one from the Crystallography Open Database"}, "ground_state": {"method": "r²SCAN", "program": "dft", "energy_above_hull_meV_per_atom": 0, "magnetic_order": "none"}, "notes_on_the_results": {"notes": ["A check of the slopes at some points suggests that the interpolation makes the holes about 8% too heavy."]}, "run_times": {"this_property": ["r²SCAN single point with band energies, 5 runs (68 atoms, 18 k-points): from 20 s (bands at 26 k-points) to 89 s (bands at 320 k-points) on 16 vCPUs (AMD EPYC), summing to 5.2 min.", "BoltzTraP2, band interpolation and Boltzmann transport (68 atoms, 11 bands, 430 irreducible k-points): 4 s on 4 vCPUs (AMD EPYC).", "Together these used 83 vCPU-minutes."]}}